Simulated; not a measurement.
{"formula": "Al2VS4", "space_group": "C2/m", "property": "magnetocrystalline anisotropy and orbital moments", "method": {"name": "r²SCAN with spin–orbit coupling, in the projected form, by second variation", "program": "dft", "known_error": "On insulators with first-row d³ or high-spin d⁵ ions in our tests, it missed the measured anisotropy by up to 0.35 meV per magnetic atom. On eight of those in the DFT code, second variation missed by up to 0.13 meV, which was half of that crystal's measured value, and gave the wrong sign for one with a tiny anisotropy. r²SCAN has no unique form for spins that can tilt. On 60 random magnets with small cells, in the DFT code but with older PAW data and coarser k-meshes, the spin–orbit part in its multicollinear form, which we trust less, differed from the projected form's by a median of 21%, and had the other sign for 6. In the projected form, second variation came within 10% of self-consistent runs for 56 of the 58 of those that had both."}, "notes": ["These values belong to the calculated collinear order, which may well not be the real one, and another order would have others.", "The anisotropy is for 0 K, and includes the dipolar energy. We haven't tested the orbital moments against measurements.", "The remaining notes are on the crystal's structure and ground state.", "r²SCAN can choose the wrong magnetic order, or give one to a crystal that really has none."], "caution": "The crystal's structure or ground state is in some doubt; see the notes after the results.", "values": {"anisotropy_constant_MJ_per_m3": 0.0079, "anisotropy_energy_meV_per_magnetic_atom": 0.0059, "easy_axis": "[−0.19 0.09 1]", "hard_axis": "[0.03 1 0.01]", "direction_is_clear_of_the_known_error": false, "orbital_moments_μB": {"spins along [−0.19 0.09 1]": {"V": -0.022}, "spins along [0.66 −0.17 1]": {"V": -0.024}}}, "structure": {"cell": {"a": 12.781, "b": 3.494, "c": 6.019, "beta": 116.02}, "sites": [["Al", "4i", 0.2664, 0, 0.2846], ["V", "2a", 0, 0, 0], ["S", "4i", 0.1273, 0, 0.4543], ["S", "4i", 0.3604, 0, 0.0177]], "relaxed_in": "r²SCAN", "starting_structure": "a calculated one from the Alexandria database"}, "ground_state": {"method": "r²SCAN", "program": "dft", "energy_above_hull_meV_per_atom": 20, "magnetic_order": "antiferromagnetic"}, "notes_on_the_results": {"notes": ["In the calculated order, spins are opposed in all of the V–V pairs at 3.49 Å. The real crystal's pattern can be another.", "Spin–orbit coupling is added to the collinear state by second variation. In r²SCAN the spin moments within atomic spheres are V ±2.31 μB. Without spin–orbit coupling, and on a rough k-mesh, the gap is about 1.7 eV.", "The easiest direction comes out as [−0.19 0.09 1]. Spins along [0.66 −0.17 1] cost 0.0059 meV per magnetic atom more, and along [0.03 1 0.01], the hardest, 0.0248. The barrier between the first two is K = 0.0079 MJ/m³, to within about 0.0005 from the k-points and their smearing. K is less than semilocal functionals usually miss by in an insulator, so which direction is easier isn't settled. The order has less symmetry than the crystal, and this is for the domain whose spins are reversed by the shortest step along [110] and kept by that along [1 −1 0].", "In meV per magnetic atom, the energy along [0.66 −0.17 1] less that along [−0.19 0.09 1] is made of +0.0051 from spin–orbit coupling in second variation and +0.0008 from the dipolar fields between the atoms (without a sample's shape). Half the change in each element's spin–orbit energy is Al −0.0003, V +0.0076, S −0.0022. That splits what two elements cause together equally between them, and would add up to the first part if second order were exact.", "Orbital moments are means over a site's atoms, projected on orthogonalised (Löwdin) atomic orbitals, in second variation, and positive where parallel to the atom's spin.", "The dipolar part is summed over the spin density of the run without spin–orbit coupling. It leaves out each atom's field on itself, taking an atom to be all the points that lie nearest to it. With touching spheres as the atoms, it would be +0.0027 meV per magnetic atom, in place of +0.0008.", "In its projected form, r²SCAN sees the spin density only along the direction that is being tested, so a tilt of the spins away from that direction has no exchange field.", "The finest k-mesh has 384 points, with a smearing of 0.05 eV. The directions are compared by their free energies at that smearing. The PAW data and the cutoff, of 429 eV, are the defaults of the DFT code.", "The remaining notes are on the crystal's structure and ground state.", "Without a U, the gap in r²SCAN of a compound with moments on an open d shell can be several times too narrow."]}, "run_times": {"this_property": ["r²SCAN single point (14 atoms, 48 k-points, spin-polarised): 13 s on 4 vCPUs (Intel Xeon).", "NumPy and SciPy, dipolar sum over the spin density: 8 s on 4 vCPUs (Intel Xeon).", "r²SCAN single point with force-theorem magnetic anisotropy, continued from the converged state (14 atoms, 48 k-points, 384-point k-mesh for the non-self-consistent bands, spin-polarised): 2.7 min on 4 vCPUs (Intel Xeon).", "Together these used 12 vCPU-minutes."]}}